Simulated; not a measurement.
{"material": "an amorphous solid of 63.3% In₂O₃, 13.0% SnO₂, 23.7% ZnO by moles", "nominal_atomic_percent": {"In": 31.43, "O": 59.47, "Sn": 3.22, "Zn": 5.89}, "how_its_cells_were_made": "The learned potential PET-MAD-S 1.6 cooled 6 melts of about 102 atoms (starting temperature 3100 to 3400 K) at 69 to 210 K/ps, with its pressure corrected to DFT's, to 45% of their starting temperature, and then to 300 K in a few ps. VASP, in r²SCAN+rVV10 without spin, then relaxed each glass's atoms and volume at 0 K. Springs kept the hot anions from pairing. So fast a quench leaves more disorder than a real glass has, and the composition may really crystallise or unmix.", "cell": "Number 3 of 6. One cell's values scatter about the glass's.", "atoms_in_the_cell": {"In": 32, "O": 62, "Sn": 4, "Zn": 6}, "structure": {"method": "A learned potential's quench, last relaxed in r²SCAN+rVV10 by our DFT code.", "cubic_cell_side_angstrom": 11.023, "positions_angstrom": {"In": [[9.46, 8.07, 6.25], [1.4, 8.51, 4.8], [10.83, 3.81, 9.85], [7.34, 0.03, 1.05], [4.6, 10.26, 3.15], [2.16, 6.18, 7.13], [2.08, 1.14, 9.92], [7.36, 8.37, 9.68], [1.75, 9.42, 1.26], [5.36, 4.26, 10.68], [1.84, 9.47, 8.36], [5.28, 3.93, 6.86], [1.92, 3.3, 1.14], [8.27, 3.2, 1.14], [6.49, 9.58, 6.5], [5.99, 1.42, 8.85], [2.32, 6.14, 2.93], [10.43, 5.03, 6.49], [4.93, 7.16, 1.23], [10.69, 0.98, 1.04], [2.23, 3.53, 5.09], [3.82, 0.34, 6.59], [10.4, 5.98, 3.19], [10.52, 7.3, 9.17], [0.76, 0.35, 5.97], [9.31, 10.91, 3.88], [7.92, 4.59, 4.56], [9.7, 8.66, 0.97], [2.1, 6.55, 10.67], [7.97, 4.85, 8.57], [8.72, 2.16, 6.72], [4.87, 6.72, 4.88]], "O": [[6.73, 6.24, 4.11], [0.5, 7.27, 6.46], [6.69, 4.69, 1.17], [9.14, 4.27, 2.79], [5.3, 8.5, 9.93], [6.53, 3.2, 3.82], [10.7, 3.05, 0.9], [4.21, 6.02, 10.47], [2.72, 3.01, 3.11], [4.9, 1.38, 2.99], [6.65, 6.38, 9.12], [6.07, 3.58, 8.9], [1.8, 3.17, 10.05], [9.72, 3.67, 8.06], [8.95, 7.35, 10.51], [7.96, 0.79, 5.24], [8.0, 1.17, 8.47], [2.26, 9.73, 6.23], [5.28, 8.28, 3.34], [2.78, 7.6, 8.64], [0.83, 4.66, 3.9], [2.82, 6.84, 4.99], [10.81, 0.74, 9.99], [8.17, 9.28, 7.86], [1.84, 1.1, 1.19], [5.35, 7.75, 6.74], [5.26, 10.53, 8.02], [8.86, 4.53, 10.52], [10.85, 10.1, 1.85], [6.85, 7.68, 1.15], [0.07, 1.21, 3.87], [7.83, 8.75, 5.06], [10.58, 9.67, 5.12], [8.8, 1.26, 2.03], [4.28, 1.15, 10.06], [6.76, 1.86, 0.17], [4.24, 4.3, 5.03], [5.31, 10.42, 1.11], [1.47, 5.31, 1.2], [1.36, 4.31, 6.75], [8.13, 9.73, 2.53], [0.78, 7.56, 3.07], [9.0, 7.13, 2.25], [5.28, 1.9, 6.73], [9.41, 6.21, 5.03], [2.51, 10.06, 3.19], [9.25, 6.44, 7.72], [4.07, 5.43, 7.61], [2.98, 7.72, 1.31], [9.63, 3.41, 5.32], [2.13, 0.53, 7.94], [5.23, 10.64, 5.13], [2.48, 10.04, 10.34], [10.78, 9.23, 8.39], [8.49, 10.05, 10.57], [7.34, 4.15, 6.59], [2.44, 1.43, 5.3], [0.8, 5.69, 9.21], [10.22, 0.75, 7.16], [4.18, 3.3, 1.04], [0.54, 8.05, 10.98], [4.34, 5.62, 2.7]], "Sn": [[9.47, 10.81, 8.78], [7.34, 7.96, 3.22], [4.81, 7.03, 8.6], [4.74, 3.59, 3.04]], "Zn": [[4.46, 10.18, 10.17], [6.2, 1.42, 4.7], [8.03, 6.05, 0.69], [10.48, 3.04, 3.6], [4.84, 1.42, 0.93], [2.09, 1.01, 3.26]]}}, "density": {"method": "The volume that VASP's r²SCAN+rVV10 gave after the learned potential's quench.", "known_error": "It was 4% from the measured density (root mean square) in 45 oxide glasses and dense films.", "g_per_cm3": 6.86}, "thermal_conductivity": {"method": "Calculated by the harmonic theory of Allen and Feldman, in r²SCAN+rVV10 without spin, by our plane-wave PAW DFT code. That relaxed the cell's atoms again at its volume, to 0.003 eV/Å, and found its force constants by perturbation theory, at 500 eV and Γ. They were interpolated to 4×4×4 wavevectors, with the long-ranged forces of the Born charges. A mode's diffusivity sums its couplings to the others by the heat flux, and we gave that sum's delta function a Gaussian's standard deviation of 0.95 meV, which is four spacings of the lower half of the modes. The modes have Bose–Einstein statistics, and the structure is frozen at every temperature. Anharmonicity, the long free paths of sound waves, any electrons' heat and a film's interfaces are left out.", "known_error": "It usually reads low, and it failed its check on films. For about 55 bulk oxide glasses at room temperature, it gave a median 0.8 of the measured value, and 0.65 to 1.1 for eight in ten. About a quarter of those were measured as diffusivities, which we multiplied by our own heat capacities. For 19 oxide and nitride films the median was 0.8 too, but that range was 0.5 to 1.6, and it predicted the changes between one laboratory's films no better than assuming none. In–Zn and In–Ga–Zn oxides read 0.45 to 0.75, and no oxide of Hf or Zr could be checked. Other temperatures are nearly unchecked, and the cold values can be much lower still, as Si₃N₄'s was at 100 K.", "at_300_k_w_per_m_k": 0.84, "along_x_y_and_z_at_300_k_w_per_m_k": [0.91, 0.814, 0.795], "by_temperature_w_per_m_k": {"100 K": 0.469, "150 K": 0.62, "200 K": 0.724, "250 K": 0.793, "300 K": 0.84, "400 K": 0.895, "500 K": 0.925, "600 K": 0.942}}, "dielectric_response": {"method": "Perturbation theory in r²SCAN+rVV10 by our DFT code, on a shifted 2×2×2 mesh, with the ions' part from the harmonic modes at Γ. One soft mode can dominate that part in a cell.", "known_error": "These weren't themselves checked against measurements. In 356 oxide cells both constants were a median 2% above those of a method in VASP, whose static constant erred by about 25% against measured oxides. That one was 1.6 to 1.8 times too high for five of nine films with much La or Zr, and only 0.4 to 0.6 of the four highest measured constants, those of Nb₂O₅, SrTa₂O₆, LaLuO₃ and a bismuth borate.", "electronic_dielectric_constant": 4.52, "static_dielectric_constant": 17.5, "mean_born_charges_e": {"In": 3.27, "O": -2.16, "Sn": 4.13, "Zn": 2.18}}, "notes_on_the_results": {"remarks": ["1 of the 6 melts showed Bragg peaks at first, and ended amorphous only when cooled again, faster."]}, "run_times": ["r²SCAN+rVV10 relaxation, perturbation theory with a field and Allen–Feldman sums in our DFT code (104 atoms): 743 s on 16 vCPUs (AMD EPYC)."]}